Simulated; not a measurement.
{"formula": "Ca2RuO4", "space_group": "Pbca", "property": "surface energy and band edges", "of": {"face": "(1 0 0)", "termination": "O, with O at 0.61 Å and Ca2Ru at 1.02 Å beneath it as cut"}, "method": {"name": "r²SCAN on a slab, with HSE06 for the band edges that are marked so", "program": "dft", "known_error": "Magnets with a gap are untested, and on ten faces of other crystals ionisation energies were on average 0.8 eV too low in r²SCAN and 0.4 eV off in HSE06, and up to 1.7 and 1.1 too low."}, "notes": ["The slab was started in the crystal's magnetic order, and no other was tried at the face.", "The band edges are the crystal's own, and leave out the face's states in the gap.", "The moments are sizes, for each element's outermost atoms, however deep those lie. Each is within a sphere whose radius is about 0.4 of its atom's shortest bond, so a change in that bond at the face changes the value by that alone.", "The cut breaks 12.0 Ca–O (2.35 to 2.54 Å) and 6.0 Ru–O (2.04 Å) bonds per nm², for the two new faces together.", "The slab's atoms weren't shaken in DFT, so any distortion that orders the orbitals at the face may have been missed. In our tests with a U on six faces whose ions have a choice of orbitals, shaking lowered two surface energies, by 12 and 23%.", "The slab is bare and stoichiometric. A learned potential (PET-OMat) chose its cut and starting positions, from which r²SCAN relaxed it, with its middle held. A reconstruction may have been missed.", "The remaining notes are on the crystal's structure and ground state.", "r²SCAN can choose the wrong magnetic order, or give one to a crystal that really has none."], "caution": "The crystal's structure or ground state is in some doubt; see the notes after the results.", "structure": {"cell": {"a": 5.356, "b": 5.728, "c": 11.631}, "sites": [["Ca", "8c", -0.0004, 0.0675, 0.3532], ["Ru", "4a", 0, 0, 0], ["O", "8c", 0.0754, 0.0248, 0.8357], ["O", "8c", 0.1897, 0.1965, 0.5295]], "relaxed_in": "r²SCAN", "starting_structure": "a measured one from the Crystallography Open Database", "slab": {"atoms": 84, "thickness_A": 16.1, "surface_cell": {"a": 5.73, "b": 11.63, "gamma": 90.0}}}, "values": {"surface_energy_J_per_m2": 1.2, "ionisation_energy_eV": 4.14, "electron_affinity_eV": 3.58, "ionisation_energy_hse06_eV": 5.01, "electron_affinity_hse06_eV": 2.99, "gap_at_face_eV": 0.43, "filled_surface_states_above_valence_top_eV": 0.13, "tensile_surface_stress_averaged_over_directions_N_per_m": 0.7, "outer_atoms_move_out_from_slab_middle_A": {"O": -0.04}, "moment_within_spheres_of_topmost_atoms_μB": {"Ru": 1.1}, "their_moment_within_spheres_in_the_crystal_μB": {"Ru": 1.1}}, "ground_state": {"method": "r²SCAN", "program": "dft", "energy_above_hull_meV_per_atom": 21, "magnetic_order": "antiferromagnetic"}, "notes_on_the_results": {"notes": ["The remaining notes are on the crystal's structure and ground state.", "Without a U, the gap in r²SCAN of a compound with moments on an open d shell can be several times too narrow.", "The ground state leaves out spin–orbit coupling, which is strong on Ru, and can change or remove the moments, and with them the order and any gap."]}, "run_times": {"this_property": ["The learned potential PET-OMat, first guess at the structure, which DFT may not use (28 atoms): 8 s on 4 vCPUs (Intel Xeon).", "The learned potential PET-OMat, screening and relaxations of candidate slabs, 4 runs: from 1.9 min (at most 96 atoms, 1 face) to 6.2 min (at most 200 atoms, 5 faces) on 16 vCPUs (AMD EPYC), summing to 15 min.", "r²SCAN relaxation in a fixed cell, 6 runs (spin-polarised, cell with vacuum): from 1.9 min (28 atoms, 20 k-points, 4 steps) to 27 min (56 atoms, 8 k-points, 9 steps) on 16 vCPUs (AMD EPYC), summing to 84 min.", "r²SCAN single point, 11 runs (spin-polarised): from 35 s (28 atoms, 108 k-points) to 12 min (84 atoms, 15 k-points, cell with vacuum) on 16 vCPUs (AMD EPYC), summing to 41 min.", "r²SCAN single point (28 atoms, 9 k-points, spin-polarised, cell with vacuum): 59 s on 4 vCPUs (AMD EPYC).", "r²SCAN single point with band energies, 5 runs (spin-polarised): from 24 s (28 atoms, 24 k-points, bands at 1 k-point) to 22 min (84 atoms, 18 k-points, bands at 22 k-points, cell with vacuum) on 16 vCPUs (AMD EPYC), summing to 46 min.", "HSE06 single point with band energies (28 atoms, 24 k-points, bands at 5 k-points, spin-polarised): 11 min on 16 vCPUs (AMD EPYC).", "HSE06 single point, 3 runs (spin-polarised, cell with vacuum): from 10 min (28 atoms, 9 k-points) to 67 min (56 atoms, 6 k-points) on 16 vCPUs (AMD EPYC), summing to 2.3 h.", "Together these used 89 vCPU-hours.", "These runs were for 3 cuts of its faces together."]}}